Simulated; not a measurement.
{"formula": "Hf6GaAs2", "space_group": "P-62m", "property": "Bader charges", "method": {"name": "r²SCAN, with Bader's analysis of the density", "program": "our DFT code", "known_error": "In our tests on over 100 crystals, our DFT code's and VASP's mean charges of an element differed by 0.01 e in the median, and by about 0.3 e at most, in perchlorates, where our DFT code's match a calculation with all the electrons."}, "notes": ["A Bader charge is not an oxidation state: in a salt it's usually smaller, and in an alloy it also counts how the atoms share the space.", "Our own script averages the atoms' charges, and gives any maximum of the density on a bond between two like atoms of a non-metal or metalloid to those atoms.", "Electrons between the atoms, as in an electride, count as an atom's unless the density has a maximum there.", "The values leave out spin–orbit coupling."], "values": {"mean_charges_e": {"Hf": 0.93, "Ga": -1.8, "As": -1.89}, "mean_basin_volumes_Å3": {"Hf": 17.3, "Ga": 20.4, "As": 24.5}}, "structure": {"cell": {"a": 7.264, "c": 3.793}, "sites": [["Hf", "3f", 0.4088, 0, 0], ["Hf", "3g", 0.7476, 0, 0.5], ["Ga", "1a", 0, 0, 0], ["As", "2d", "1/3", "2/3", 0.5]], "relaxed_in": "r²SCAN", "starting_structure": "a calculated one from the Alexandria database"}, "ground_state": {"method": "r²SCAN", "program": "our DFT code", "energy_above_hull_meV_per_atom": 41, "magnetic_order": "none"}, "run_times": {"this_property": ["Our DFT code, r²SCAN single point with Bader charges (9 atoms, 637 k-points): 45 s on 4 vCPUs (AMD EPYC)."]}}